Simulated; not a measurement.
{"property": "capture of carriers at a defect's level", "host": "monoclinic ZrO₂", "formula": "ZrO2", "space_group": "P2_1/c", "defect": "Cl on a site of O", "symbol": "Cl_O", "level": "(+3/+2)", "lies_on": "site 2 of O's 2 kinds (3 Zr at a mean 2.09 Å in the crystal)", "series": ["Capture at the levels of Cl_O in monoclinic ZrO₂", "Capture at the (+3/+2) level of Cl_O in monoclinic ZrO₂, alone and with a neighbouring defect", "Capture at the (+3/+2) level of defects on a site of O in monoclinic ZrO₂", "Capture at the (+3/+2) level of Cl on an anion's site, in several hosts"], "method": "Every value is calculated by DFT, and not measured, in our plane-wave PAW DFT code. Each is under its method's name: the screened hybrid HSE06; DD-r²SCAN, which is r²SCAN with a share of 1/ε∞ = 0.206 of unscreened exact exchange; the middle-range hybrid HISS; or plain r²SCAN, whose gap is too narrow. The cell has 144 sites, on r²SCAN's lattice, with one mean-value k-point and smooth cutoffs centred on 510 eV (HSE06 and HISS) and 540 eV (DD-r²SCAN and r²SCAN). Each charge's start came from a search of many sites, shapes and spins in r²SCAN and HSE06, on an earlier build. HSE06 relaxed those starts. To find two states that a downhill path joins, one charge's structure is then given the other charge and relaxed. Each method relaxed both states at those spins, and followed each along the line through the minima, with closed shells kept unpolarised. Lower electronic states were searched for at both minima's structures, and not at the other points. The points take a looser SCF tolerance than the default, which moved a test's energy by under 0.2 meV. Where the carrier leaves its orbital on the defect, the difference of the two curves is extended as a straight line. Levels have Kumagai and Oba's correction (Phys. Rev. B 89, 195205), and count from that method's own band edges. The ions beyond the cell are added, as a second vibration that a point charge displaces, to the relaxation energies, Huang–Rhys factors, light, barriers and cross-sections. Cross-sections follow Alkauskas, Yan and Van de Walle (Phys. Rev. B 90, 075202), on each method's anharmonic curves. All take HSE06's electron–phonon coupling with the bands within 26 meV of the edge, uncorrected for the cell's charge, and a point charge's Sommerfeld factor at HSE06's harmonic mean mass. That analysis is by our own code. There is no spin–orbit coupling, dispersion term, vibrational entropy or narrowing of the gap by vibrations.", "lab_check": {"result": "This kind missed most of the marks that were set before it was compared with measurements. Only its levels passed. The figures are HSE06's, mostly for Si, Ge and GaN, and no gate oxide or silicon nitride was checked.", "levels": "Passed in HSE06 and DD-r²SCAN, and missed in the other two. 55 of 57 were found, and missed by 0.13 eV on average (10% of the gap), and by up to 0.67. DD-r²SCAN's missed by 0.13, HISS's by 0.18 and r²SCAN's by 0.28. Differences within a host missed by 0.14 eV, which is 90% of their mean size, though those over 0.2 eV had the right sign in 93% of pairs. The only three in oxides (Ga₂O₃ and ZnO) were all about 0.4 eV too shallow (34 to 71% of their depth). HSE06's gaps of GaN and AlN are 8% too narrow, and the other hybrids' 5 to 16% too wide. Oxides' gaps may be further off.", "relaxation_energies": "Missed. 20 were too large by 0.17 eV on average (53% of the measured mean), as an offset and not a factor, and the other hybrids' were larger still. In GaN about 0.07 eV of that comes from how the measured ones are defined. Changes within a host were good to 28%, and those over 0.1 eV had the right sign in 96% of pairs. Ten phonon energies were 37% too low, largely as they leave out the ions beyond the cell.", "light": "Missed. All 16 energies were too low, by 0.45 eV on average (17%; DD-r²SCAN's missed by 12% and HISS's by 11%) and by up to 1.3 in ZnO, though changes over 0.2 eV within a host all had the right sign. Ten widths in GaN were within 11% on average, but their order was unreliable.", "cross_sections": "Missed badly. 30 of 44 got a value. The 16 that release under three times their relaxation energy were off by a median factor of 10, and by up to 10⁵. The other 14 were off by a median factor of about 6,000, and by up to 10¹⁰ or more, nearly all too low, as were all 7 at attractive centres.", "barriers": "Missed. The cross-sections' own had a value for only 11, which missed by 0.02 eV on average, or as much as their size. Of the 16 classical barriers on the curves, 8 were under 0.1 eV, and the rest were 0.12 to 2.3 eV. So a high barrier or a small cross-section here doesn't show that the real capture is slow."}, "known_error": "A random sample, of 69 levels of 25 defects, was repeated in HSE06 in a cell about twice as large, at one k-point. In gaps over 2 eV the levels moved by 0.3% of the gap on average, the relaxation energies by 1.5% of their mean and the barriers by 5% of theirs. In narrower gaps those were 1.3%, 7% and 27%, the last mostly in a few cases. Cross-sections typically moved under twofold, but at worst by over 10⁵ (in Ge). By the later, fuller set of those repeats, about one in nine distances between the minima, and one in seven Huang–Rhys factors, moved by 10% or more. Searching 26 crossings in all coordinates changed their barriers by about 20% of their mean, and lowered 5 by over 0.1 eV. In a small cell, VASP's HSE06 repeated 172 sums of the two relaxation energies to 0.3% of their mean in the wider gaps, and to 0.5% in the narrower. In one more it ended in another electronic state, and was 55% higher. A barrier that rests on an extended curve is rough. Searching 61 defects again, with three times the random moves, found a lower state at 7 of their 183 stable charges (4%).", "definitions": "Q is the mass-weighted distance along the straight line from the higher charge's minimum (x = 0) to the lower's (x = 1). A charge's relaxation energy is its energy at the other's structure above its own minimum. Its phonon energy is from the cell's curvature along Q about that minimum, and its Huang–Rhys factor counts the phonons in its relaxation. A barrier on the curves is the least classical energy at which the two states meet, with the carrier at its band's edge. Tunnelling or a crossing off the line can make a real activation energy far lower, and a repulsive centre's field adds to it. Marcus's is (released − λ)²/4λ, for the mean relaxation energy λ, where the two are within twofold. A capture is inverted if it releases more than the final charge's relaxation energy. Light's energies are vertical ones, between the level and that band's edge. They're given where they lie in the gap and both charges keep the carrier on the defect, and don't show that it glows. A width is at half height, for a Gaussian. It takes one vibration along the line for all those in the cell, and so is narrower than they would give wherever soft and stiff ones both take part. A cross-section is for direct capture by many phonons alone, into one final structure, and is the coefficient over √(3kT/m), with the density-of-states mass. It leaves out capture through excited or hydrogen-like states, other vibrations, Auger capture and light, so a real one can be far larger. The carrier is taken to be in its band, though many oxides trap holes by themselves. A host's atom between the sites, with an empty site beside it, has sometimes just swung aside by about 1 Å, with its bonds whole. A small v is a vacancy.", "notes_with_values_in_HSE06_unless_they_name_another_method": ["In this host HSE06 traps a hole with no defect, about 0.18 eV from its band's edge. So a defect binds one only by as much as its level is deeper than that.", "Some of these results are doubtful; see the notes after them."], "band_gap_eV": {"HSE06": 5.29, "DD-r²SCAN": 6.01, "HISS": 6.14, "r²SCAN": 4.15}, "level_above_valence_band_eV": {"HSE06": 0.8, "DD-r²SCAN": 0.88, "HISS": 1.17, "r²SCAN": -0.12}, "distance_between_the_minima_u½Å": {"HSE06": 5.74, "DD-r²SCAN": 5.68, "HISS": 5.71, "r²SCAN": 5.87}, "longest_move_of_an_atom_Å": {"HSE06": 0.77, "DD-r²SCAN": 0.76, "HISS": 0.78, "r²SCAN": 0.75}, "part_of_each_relaxation_energy_from_ions_beyond_the_cell_eV": 0.27, "states": [{"charge": 3, "net_spin_μB": 0, "structure_in_HSE06": "One Cl lies between the sites, with 2 O at 1.69 to 2.20 Å and 3 Zr at 2.49 to 2.96 Å. A 3-fold site of O is empty, 1.59 Å from the Cl.", "relaxation_is_a_rough_one_from_an_extended_curve_in": "DD-r²SCAN and HISS", "relaxation_energy_eV": {"HSE06": 2.23, "DD-r²SCAN": 2.38, "HISS": 3.15, "r²SCAN": 1.01}, "phonon_energy_meV": {"HSE06": 39, "DD-r²SCAN": 41, "HISS": 47, "r²SCAN": 32}, "Huang_Rhys_factor": {"HSE06": 53.0, "DD-r²SCAN": 54.0, "HISS": 65.0, "r²SCAN": 26.0}}, {"charge": 2, "net_spin_μB": 1, "structure_in_HSE06": "One Cl lies 0.87 Å from a 3-fold site of O, with 8 O at 2.39 to 3.01 Å and 4 Zr at 2.44 to 3.06 Å. Only an atom's twelve nearest neighbours are counted, and others may be as near as the last.", "relaxation_energy_eV": {"HSE06": 3.51, "DD-r²SCAN": 3.7, "HISS": 3.87, "r²SCAN": 3.23}, "phonon_energy_meV": {"HSE06": 28, "DD-r²SCAN": 29, "HISS": 30, "r²SCAN": 26}, "Huang_Rhys_factor": {"HSE06": 120.0, "DD-r²SCAN": 120.0, "HISS": 120.0, "r²SCAN": 120.0}}], "electron_capture": {"reaction": "Cl_O(+3) + e⁻ → Cl_O(+2)", "centre": "attractive", "energy_released_eV": {"HSE06": 4.49, "DD-r²SCAN": 5.13, "HISS": 4.97, "r²SCAN": 4.27}, "barrier_rests_on_an_extended_curve_in": "HSE06, DD-r²SCAN, HISS and r²SCAN", "Marcus's_barrier_eV": {"HSE06": 0.23, "DD-r²SCAN": 0.36, "HISS": 0.15}, "emitted_light_eV": {"HSE06": 0.98, "DD-r²SCAN": 1.44, "HISS": 1.1, "r²SCAN": 1.04}, "its_width_at_0_K_eV": {"HSE06": 0.76, "DD-r²SCAN": 0.81, "HISS": 0.8, "r²SCAN": 0.77}, "doubts_on_the_cross_section": "In HSE06, DD-r²SCAN, HISS and r²SCAN the curves cross close to the minimum at which the coupling was taken, where a coupling that is linear in the move vanishes, so the cross-section may be off tenfold or more, mostly by being too small. A value over 1.4e-14 cm² passes what s-wave scattering allows at 300 K, so it only shows that the capture is very fast.", "direct_multiphonon_cross_section_at_300_K_cm²": {"HSE06": 2.6e-14, "DD-r²SCAN": 2.5e-15, "HISS": 1.2e-14, "r²SCAN": 3.1e-14}, "its_range_among_the_hybrids_in_decades": 1.0, "in_HSE06": {"coupling_eV_per_u½Å": 0.14, "coupling_taken_at": "Cl_O(+3)", "Sommerfeld_factor_at_300_K": 29.0, "coefficient_at_300_K_cm³_per_s": 1.7e-07, "cross_section_cm²": {"150 K": 2.3e-14, "450 K": 3.3e-14}, "its_activation_energy_near_300_K_eV": 0.01}}, "hole_capture": {"reaction": "Cl_O(+2) + h⁺ → Cl_O(+3)", "centre": "repulsive", "energy_released_eV": {"HSE06": 0.8, "DD-r²SCAN": 0.88, "HISS": 1.17, "r²SCAN": -0.12}, "Marcus's_barrier_eV": {"HSE06": 0.37, "DD-r²SCAN": 0.39, "HISS": 0.39}, "absorbed_light_that_frees_the_carrier_eV": {"HSE06": 4.31, "DD-r²SCAN": 4.57, "HISS": 5.04, "r²SCAN": 3.11}, "doubts_on_the_cross_section": "A point charge overstates the repulsion of so heavy or weakly screened a carrier.", "direct_multiphonon_cross_section_at_300_K_cm²": {"HSE06": "under 1e-24", "DD-r²SCAN": "under 1e-24", "HISS": "under 1e-24", "r²SCAN": "under 1e-24"}, "in_HSE06": {"coupling_eV_per_u½Å": 0.0048, "coupling_taken_at": "Cl_O(+3)", "Sommerfeld_factor_at_300_K": 2.9e-05}}, "agreement_between_methods": {"the_level_lies": {"in the gap's lower half": "HSE06, DD-r²SCAN and HISS", "outside the gap": "r²SCAN"}, "the_lower_barrier_on_the_curves_is": {"the electron's": "HSE06, DD-r²SCAN, HISS and r²SCAN"}, "the_electron's_capture_is": {"inverted": "HSE06, DD-r²SCAN, HISS and r²SCAN"}, "the_hole's_capture_is": {"not inverted": "HSE06, DD-r²SCAN, HISS and r²SCAN"}, "range_of_λ_among_the_hybrids_as_percent_of_its_mean": 20}, "atoms_in_HSE06": {"orbital_that_takes_the_carrier": "By Löwdin's projections at x = 0.43 and one k-point, which can make like atoms differ, it has 37% on O1 (mostly p), 33% on Cl1 (mostly p) and 11% on O2 (mostly p), and 2% on the half of the atoms that is furthest from the defect.", "bonds_and_near_distances_that_change_most_Å_from_+3_to_+2": ["Cl1–Zr1 3.430 → 2.707", "O1–Cl1 1.688 → 2.390", "Zr5–Cl1 3.249 → 3.911", "Zr2–Cl1 2.959 → 2.550", "Zr4–Cl1 2.663 → 3.058", "Zr6–Cl1 3.535 → 3.296"], "columns": "atom | place at x = 0, in Å from the defect's middle | move to x = 1, in Å | moments at x = 0 and 1, in μB | Bader charges likewise", "nearest_atoms": ["Cl1 | 0.03 0.45 -0.66 | 0.15 -0.35 0.67 | 0.00 0.12 | 0.11 -0.61", "O1 | -0.45 2.02 -0.27 | -0.24 0.30 0.07 | 0.00 0.73 | -0.98 -0.87", "O2 | 0.41 -1.33 -1.89 | 0.12 -0.17 -0.24 | 0.00 0.00 | -1.26 -1.33", "O3 | 1.98 -0.92 1.50 | 0.16 -0.03 0.07 | 0.00 0.01 | -1.41 -1.39", "Zr1 | 0.75 0.29 2.69 | -0.01 0.00 -0.04 | 0.00 0.00 | 2.72 2.71", "Zr2 | 1.29 -2.17 -0.14 | 0.01 -0.01 -0.04 | 0.00 0.02 | 2.70 2.69", "Zr3 | -2.19 0.63 0.47 | 0.03 0.05 -0.04 | 0.00 0.00 | 2.65 2.66", "O4 | -1.03 1.20 2.13 | -0.05 0.05 0.11 | 0.00 0.00 | -1.35 -1.34", "O5 | -0.07 1.44 -3.07 | -0.09 -0.16 0.17 | 0.00 0.01 | -1.33 -1.34", "Zr4 | 1.65 0.25 -2.76 | -0.06 -0.07 0.06 | 0.00 0.00 | 2.73 2.74", "O6 | -0.58 -2.94 -0.24 | 0.02 -0.01 -0.06 | 0.00 0.00 | -1.35 -1.34", "O7 | 2.32 1.76 -1.30 | -0.04 -0.05 0.03 | 0.00 0.00 | -1.38 -1.39", "O8 | -0.46 -1.27 3.23 | 0.01 -0.01 -0.02 | 0.00 0.00 | -1.35 -1.34", "Zr5 | -1.34 2.88 -2.33 | 0.00 -0.02 0.02 | 0.00 0.01 | 2.74 2.73", "Zr6 | 3.41 0.66 0.34 | 0.00 -0.02 0.03 | 0.00 0.00 | 2.73 2.73", "O9 | -0.04 4.70 0.70 | 0.01 0.04 -0.03 | 0.00 0.05 | -1.33 -1.31"]}, "curves_in_HSE06": {"columns": "x | Q in u½Å | the cell's energy in eV above its own minimum, of Cl_O(+3) | of Cl_O(+2). Brackets mark a point that the curve leaves out, as one charge's electrons are changing their state there or before it, and a dash one that wasn't obtained.", "points": ["-0.58 | -3.32 | 2.584 | –", "-0.43 | -2.48 | 1.407 | –", "-0.29 | -1.68 | 0.619 | –", "-0.16 | -0.94 | 0.182 | (4.172)", "0.00 | 0.00 | 0.000 | 3.245", "0.14 | 0.82 | 0.114 | 2.278", "0.29 | 1.64 | 0.403 | 1.492", "0.43 | 2.46 | 0.790 | 0.911", "0.57 | 3.28 | 1.200 | 0.502", "0.71 | 4.10 | 1.560 | 0.225", "0.86 | 4.92 | (1.815) | 0.058", "1.00 | 5.74 | (1.965) | 0.000", "1.22 | 7.03 | (2.144) | 0.162", "1.43 | 8.19 | – | 0.629", "1.62 | 9.29 | – | 1.434", "1.80 | 10.36 | – | 2.640"]}, "host_crystal": {"primitive_cell_Å": ["5.1534 0.0000 -0.0098", "0.0000 5.2249 0.0000", "-0.8617 0.0000 5.2606"], "supercell_matrix": [[-1, -2, -1], [1, -2, 1], [-2, 1, 1]], "nearest_image_Å": 12.5, "means_over_directions_in_r²SCAN": {"optical_permittivity": 4.86, "static_permittivity": 20.1, "mean_longitudinal_optical_phonon_meV": 87}, "masses_of_one_band_and_valley_in_HSE06": {"electron": {"density_of_states": 3.1, "harmonic_mean": 1.4}, "hole": {"density_of_states": 3.3, "harmonic_mean": 2.6}}}, "notes_on_the_results": {"notes_with_values_in_HSE06_unless_they_name_another_method": ["In Cl_O(+3), Cl has left its site.", "The search for starts, in HSE06 or r²SCAN, met a state well under its own lowest Cl_O(+3), at this charge or another, in which the host had rearranged further or another defect had formed. That state wasn't taken as a start.", "At the other charge's structure Cl_O(+3) has a lower electronic state than the one whose values are given: by 0.82 eV in HSE06 (net spin 2 μB) and 0.42 eV in r²SCAN (net spin 2 μB).", "This Cl_O(+2) lies 0.03 eV above the lowest that was found at that charge. The level between the two charges' lowest states is at 0.77 eV from the valence band's edge.", "Cl_O(+2) is never the lowest charge (a negative U), by at least 0.18 eV: +3 and +1 are equal at 0.59 eV from the valence band's edge.", "In HSE06 the relaxation energy of Cl_O(+3) is from a calculated point that the curves leave out, where the carrier has partly spread. The extended curve passes above it, at 2.67 eV, since the spreading lowers that point and the extension can overshoot.", "In HSE06, DD-r²SCAN, HISS and r²SCAN an atom moves by over 0.6 Å, so one straight vibration describes the change only roughly.", "In r²SCAN the level lies outside the gap, so one of the two charges would give up its carrier to a band.", "In r²SCAN the relaxation energy of Cl_O(+3) is from a calculated point that the curves leave out, where the carrier has partly spread. The extended curve passes above it, at 1.78 eV, since the spreading lowers that point and the extension can overshoot."]}, "run_times": ["HSE06 relaxation and search for lower electronic states in our DFT code, 3 runs (144 atoms): 26 to 37 s each on one H100.", "HSE06 in our DFT code: both charges' relaxations, the points of both curves, and the searches for lower electronic states (144 atoms): 213 s on one H100.", "HSE06 relaxation of the perfect supercell, and band edges in the primitive cell, in our DFT code (144 atoms): 16 s on one H200.", "HSE06 electron–phonon couplings with the band edges in our DFT code (144 atoms): 51 s on one H100.", "DD-r²SCAN in our DFT code: both charges' relaxations, the points of both curves, and the searches for lower electronic states (144 atoms): 262 s on one H100.", "DD-r²SCAN relaxation of the perfect supercell, and band edges in the primitive cell, in our DFT code (144 atoms): 24 s on one H200.", "HISS in our DFT code: both charges' relaxations, the points of both curves, and the searches for lower electronic states (144 atoms): 284 s on one H100.", "HISS relaxation of the perfect supercell, and band edges in the primitive cell, in our DFT code (144 atoms): 33 s on one H200.", "r²SCAN in our DFT code: both charges' relaxations, the points of both curves, and the searches for lower electronic states (144 atoms): 952 s on 32 vCPUs (AMD EPYC 9755).", "r²SCAN relaxation of the perfect supercell, and band edges in the primitive cell, in our DFT code (144 atoms): 12 s on 32 vCPUs (AMD EPYC)."]}